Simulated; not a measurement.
{"material": "amorphous SiO₂/largely crystalline HfO₂ with an oxide layer of 50% In and 50% Sc", "family": "dipole layers between amorphous silica and largely crystalline hafnia", "design": {"dopant": "In", "codopant": "Sc", "share": 50}, "added_cations_1e14_per_cm2": {"In": 3.63, "Sc": 3.63}, "method": "Learned potentials made this structure. NEP89 quenched the two films, and PET-MAD relaxed them, and then, with every mass set to 25 u, melted the middle of the stack at 5000 K, held it at 3200 K for 4.5 ps, cooled it to 1400 K in 9 ps and then to 100 K, and relaxed it. r²SCAN at 500 eV (PAW, Γ point, dipole correction) then relaxed it for up to 12 steps, towards 0.12 eV/Å. Atoms tagged 0 stayed where the potentials put them, and those tagged 2 moved as one body. The undoped stacks' and crystalline oxides' values were calculated beforehand in the DFT code, with the same PAW files. A threshold shift is the vacuum step of a blank, which is the same stack with a layer of HfO₂, less this stack's.", "check_against_measurements": "This method missed its check: for six elements, differences between mean shifts were 0.32 V off, where 0.25 was allowed and predicting no change gives 0.44. That supports a large change's direction, and not its size. The other quantities are unchecked. No measured shift was compared for In. Measured with Sc alone, in other stacks: −0.05 V for a whole film of its oxide, with fixed charge taken out (Adachi et al., ECS Transactions 11(4), 157, 2007).", "limits": "There is no silicon channel, gate metal or fixed charge, and the layer was put at the interface by hand. The potentials have no explicit long-range electrostatics. PET-MAD's energies favour large dipoles more than r²SCAN's do, so it probably exaggerates differences between layers. The slab's free faces can set its gap. The melt's height is fixed by an assumed volume for each oxide, which the added thickness mostly repeats.", "note": "This is one small glass. Its step scatters from glass to glass by 0.6 to 1.2 V, depending on the layer, so only the mean of many is a prediction. A state's shares are as the DFT code divides it among the atoms, and another division would give other shares.", "zero_of_the_shifts": "The blank only adds HfO₂ to HfO₂, which should shift nothing, yet its vacuum step lies 0.26 ± 0.05 V from that of the stack with no layer, for an unknown cause. So the zero of these shifts is unsure by about that much, and those from the blank were mostly more negative than the measured ones. This layer's mean shift is negative from the blank and positive from the stack with no layer, so the calculation doesn't show which way it moves a threshold.", "threshold_shift_of_all_cells_V": {"mean": -0.08, "standard_error": 0.066, "cells": 127, "mean_from_the_stack_with_no_layer": 0.192}, "r2SCAN": {"vacuum_step_hafnia_less_silica_eV": -1.243, "slab_gap_eV": 3.301, "highest_filled_state_shares": {"Si": 0.0, "O": 0.95, "Hf": 0.05, "In": 0.0, "Sc": 0.0}, "lowest_empty_state_shares": {"Si": 0.03, "O": 0.53, "Hf": 0.05, "In": 0.35, "Sc": 0.05}, "threshold_shift_V": -0.67, "largest_force_left_eV_per_angstrom": 0.082, "dopants": {"In": {"effective_coordination_number": 4.34, "oxygen_bond_angstrom": 2.096, "share_of_its_oxygens_on_Si": 0.36, "share_of_its_oxygens_on_Hf": 0.5}, "Sc": {"effective_coordination_number": 4.18, "oxygen_bond_angstrom": 2.004, "share_of_its_oxygens_on_Si": 0.4, "share_of_its_oxygens_on_Hf": 0.47}}, "Si_O_Si_bridges": 44, "oxygens_on_one_Si": 8, "O_O_bonds": 0}, "structure_from_the_learned_potentials": {"cell_angstrom": [10.5, 10.5, 29.0], "elements": "Si Si O O O O Si Si O Si Si Si O O Si O O O O O Si Si Si O Si Si O O Si Si O Si O O O O O Si Si O O O O O O O O O O O Si O Si O O O Si O O O Si O O O O O O O O Si Si O O O O O O O O Hf Hf O Hf Hf O O Hf O O Hf Hf O O O Hf O O O O O O O Hf O O Hf Hf Hf Hf O O Hf Hf O O O Hf Hf O O O O O O Hf O O Hf Hf O O O O Hf O O Hf O O O Hf O Hf O In O O O Sc O In O Sc In O Sc O O In O O O Sc O", "tags": "01010001011101111101010101100000111011110001101110110101101000011001101012222211222222211221121212121111111222211221222111212212121221111122111111111111111111111111", "positions_angstrom": [[0.085, 1.847, 6.32], [1.121, 8.225, 9.334], [5.733, 1.923, 8.982], [1.702, 4.737, 11.087], [9.48, 2.924, 5.688], [9.494, 8.159, 6.26], [8.336, 3.964, 6.315], [1.67, 10.302, 11.61], [6.788, 7.422, 6.03], [3.243, 4.241, 10.932], [6.955, 1.972, 10.197], [2.576, 2.215, 12.764], [6.843, 3.628, 5.741], [3.232, 7.211, 12.168], [4.478, 6.964, 11.118], [4.265, 5.429, 10.619], [5.879, 7.073, 11.854], [0.179, 0.284, 12.184], [8.656, 5.58, 6.211], [3.655, 9.642, 16.289], [0.212, 9.227, 6.611], [0.82, 4.513, 12.448], [4.4, 2.756, 8.587], [6.483, 4.464, 14.808], [8.275, 7.118, 6.692], [8.811, 7.146, 9.781], [1.695, 9.318, 10.37], [4.267, 8.167, 5.248], [3.259, 9.254, 5.999], [3.869, 7.798, 8.367], [1.657, 8.867, 5.887], [5.261, 3.991, 6.002], [5.29, 0.789, 18.056], [8.32, 5.727, 10.343], [1.892, 9.344, 12.941], [4.216, 2.88, 5.377], [3.626, 3.375, 12.271], [6.97, 0.53, 13.047], [8.297, 8.28, 12.54], [3.396, 3.233, 9.712], [1.594, 2.156, 5.771], [10.28, 0.24, 6.124], [2.362, 7.375, 8.795], [4.597, 7.927, 9.808], [8.645, 9.608, 16.263], [8.092, 7.309, 8.312], [8.318, 1.572, 9.391], [1.153, 3.014, 12.969], [7.402, 3.43, 10.926], [3.715, 9.208, 7.569], [8.781, 4.324, 10.952], [8.416, 8.222, 10.93], [5.203, 6.975, 5.927], [8.304, 1.122, 13.777], [8.313, 3.641, 7.896], [8.073, 6.94, 13.452], [0.39, 9.735, 13.441], [0.012, 2.103, 7.921], [10.442, 7.2, 9.758], [4.516, 6.73, 7.367], [3.172, 1.799, 6.048], [5.078, 5.465, 5.302], [3.427, 1.845, 7.659], [1.388, 5.67, 13.461], [9.887, 3.608, 10.001], [3.462, 0.288, 5.491], [4.916, 3.97, 7.614], [2.888, 1.458, 14.109], [6.65, 1.053, 11.498], [9.313, 2.744, 8.789], [2.777, 6.533, 13.595], [0.502, 9.185, 8.229], [8.068, 7.778, 18.122], [4.259, 4.321, 21.939], [1.782, 2.566, 23.697], [4.591, 6.071, 23.75], [9.841, 2.564, 23.751], [1.782, 6.068, 23.697], [8.042, 0.879, 18.173], [9.353, 6.05, 18.309], [3.148, 9.568, 22.224], [7.031, 9.569, 23.695], [5.736, 7.817, 23.325], [0.485, 4.313, 23.326], [4.259, 0.819, 21.94], [1.731, 7.818, 21.738], [0.484, 7.814, 23.325], [0.274, 9.557, 19.805], [6.147, 7.509, 15.201], [0.487, 0.814, 23.326], [8.399, 9.567, 22.223], [2.829, 2.535, 20.11], [5.62, 6.063, 19.862], [9.511, 0.815, 21.939], [4.081, 2.54, 18.407], [6.981, 7.814, 21.738], [2.781, 0.836, 18.184], [1.782, 9.566, 23.697], [9.718, 8.646, 13.323], [7.033, 6.069, 23.698], [8.116, 2.64, 20.049], [2.84, 9.561, 20.092], [6.728, 4.306, 19.602], [8.012, 4.326, 18.001], [5.576, 2.592, 19.834], [1.433, 7.895, 19.621], [1.408, 4.315, 19.638], [3.148, 6.07, 22.224], [5.734, 0.817, 23.326], [4.59, 9.567, 23.75], [7.029, 2.566, 23.695], [4.089, 9.666, 18.461], [9.245, 9.628, 18.326], [9.842, 6.065, 23.748], [1.731, 4.317, 21.74], [0.14, 8.063, 17.684], [8.398, 2.564, 22.225], [8.399, 6.065, 22.223], [4.588, 2.57, 23.752], [0.32, 2.528, 19.842], [2.81, 6.143, 20.095], [0.33, 6.208, 19.702], [9.509, 4.313, 21.94], [2.833, 4.279, 18.277], [3.148, 2.569, 22.223], [6.981, 0.816, 21.739], [0.502, 10.172, 15.008], [5.734, 4.318, 23.327], [9.391, 2.538, 18.371], [6.979, 4.318, 21.741], [8.144, 6.003, 20.023], [1.731, 0.819, 21.739], [9.51, 7.816, 21.936], [6.696, 7.826, 19.617], [9.246, 2.613, 16.233], [5.581, 9.556, 19.881], [6.679, 0.833, 19.626], [5.337, 4.335, 17.963], [4.26, 7.819, 21.937], [9.841, 9.564, 23.75], [1.41, 0.817, 19.626], [9.109, 6.078, 16.189], [4.085, 5.989, 18.516], [8.085, 9.55, 20.046], [6.137, 6.121, 13.578], [2.599, 7.606, 14.817], [7.231, 9.417, 12.919], [4.061, 5.585, 14.017], [4.428, 7.762, 15.986], [0.004, 4.318, 18.121], [8.209, 4.276, 15.82], [3.882, 5.978, 16.538], [4.266, 0.879, 15.295], [8.152, 7.781, 15.546], [5.729, 0.744, 14.045], [4.678, 4.388, 15.757], [5.218, 7.859, 18.008], [2.708, 7.94, 18.029], [1.578, 8.755, 16.268], [2.568, 1.124, 11.52], [4.171, 2.596, 16.309], [9.685, 4.6, 12.3], [9.252, 0.805, 15.43], [0.02, 0.778, 17.931]]}, "structure_after_r2SCAN": {"cell_angstrom": [10.5, 10.5, 29.0], "elements": "Si Si O O O O Si Si O Si Si Si O O Si O O O O O Si Si Si O Si Si O O Si Si O Si O O O O O Si Si O O O O O O O O O O O Si O Si O O O Si O O O Si O O O O O O O O Si Si O O O O O O O O Hf Hf O Hf Hf O O Hf O O Hf Hf O O O Hf O O O O O O O Hf O O Hf Hf Hf Hf O O Hf Hf O O O Hf Hf O O O O O O Hf O O Hf Hf O O O O Hf O O Hf O O O Hf O Hf O In O O O Sc O In O Sc In O Sc O O In O O O Sc O", "tags": "01010001011101111101010101100000111011110001101110110101101000011001101012222211222222211221121212121111111222211221222111212212121221111122111111111111111111111111", "positions_angstrom": [[0.085, 1.847, 6.32], [1.124, 8.244, 9.348], [5.733, 1.923, 8.982], [1.669, 4.747, 11.09], [9.48, 2.924, 5.688], [9.494, 8.159, 6.26], [8.336, 3.964, 6.315], [1.543, 10.402, 11.56], [6.788, 7.422, 6.03], [3.227, 4.287, 10.952], [6.937, 1.984, 10.195], [2.51, 2.288, 12.774], [6.843, 3.628, 5.741], [3.083, 7.36, 12.124], [4.376, 7.08, 11.137], [4.208, 5.522, 10.696], [5.747, 7.263, 11.907], [0.003, 0.344, 12.042], [8.656, 5.58, 6.211], [3.353, 9.88, 16.268], [0.212, 9.227, 6.611], [0.756, 4.584, 12.441], [4.4, 2.756, 8.587], [6.22, 4.637, 14.856], [8.275, 7.118, 6.692], [8.784, 7.179, 9.794], [1.69, 9.366, 10.365], [4.267, 8.167, 5.248], [3.259, 9.254, 5.999], [3.869, 7.798, 8.367], [1.657, 8.867, 5.887], [5.261, 3.991, 6.002], [4.884, 1.064, 17.973], [8.292, 5.761, 10.354], [1.74, 9.515, 12.935], [4.216, 2.88, 5.377], [3.589, 3.425, 12.295], [6.876, 0.621, 13.066], [8.188, 8.337, 12.529], [3.447, 3.291, 9.73], [1.594, 2.156, 5.771], [10.28, 0.24, 6.124], [2.362, 7.375, 8.795], [4.574, 7.987, 9.802], [8.363, 9.91, 16.221], [8.092, 7.309, 8.312], [8.321, 1.581, 9.416], [1.12, 3.125, 13.052], [7.372, 3.447, 10.901], [3.715, 9.208, 7.569], [8.742, 4.344, 10.933], [8.323, 8.259, 10.92], [5.203, 6.975, 5.927], [8.22, 1.261, 13.727], [8.313, 3.641, 7.896], [7.917, 7.032, 13.477], [0.208, 9.879, 13.366], [0.012, 2.103, 7.921], [10.42, 7.252, 9.8], [4.516, 6.73, 7.367], [3.172, 1.799, 6.048], [5.078, 5.465, 5.302], [3.427, 1.845, 7.659], [1.222, 5.824, 13.397], [9.865, 3.642, 9.988], [3.462, 0.288, 5.491], [4.916, 3.97, 7.614], [2.838, 1.48, 14.081], [6.571, 1.089, 11.501], [9.313, 2.744, 8.789], [2.582, 6.719, 13.556], [0.502, 9.185, 8.229], [7.681, 8.088, 18.107], [3.747, 4.628, 21.915], [1.271, 2.873, 23.673], [4.08, 6.378, 23.727], [9.33, 2.871, 23.727], [1.271, 6.375, 23.673], [7.625, 1.157, 18.16], [8.911, 6.342, 18.32], [2.637, 9.875, 22.2], [6.52, 9.876, 23.671], [5.225, 8.124, 23.301], [-0.027, 4.62, 23.302], [3.747, 1.126, 21.916], [1.219, 8.126, 21.714], [-0.028, 8.121, 23.301], [-0.185, 9.857, 19.799], [5.917, 7.687, 15.205], [-0.024, 1.121, 23.302], [7.888, 9.874, 22.2], [2.354, 2.842, 20.07], [5.154, 6.365, 19.844], [9.0, 1.122, 21.915], [3.635, 2.832, 18.364], [6.47, 8.121, 21.714], [2.365, 1.118, 18.16], [1.271, 9.873, 23.673], [9.627, 8.697, 13.281], [6.521, 6.377, 23.674], [7.638, 2.942, 20.021], [2.378, 9.852, 20.054], [6.27, 4.601, 19.568], [7.583, 4.627, 17.967], [5.106, 2.867, 19.793], [0.991, 8.196, 19.59], [0.968, 4.612, 19.61], [2.636, 6.377, 22.2], [5.222, 1.124, 23.302], [4.079, 9.874, 23.726], [6.517, 2.873, 23.672], [3.667, 9.948, 18.432], [8.836, 9.922, 18.314], [9.33, 6.372, 23.724], [1.22, 4.624, 21.717], [-0.209, 8.389, 17.663], [7.886, 2.871, 22.201], [7.887, 6.372, 22.199], [4.077, 2.878, 23.728], [-0.141, 2.817, 19.833], [2.337, 6.439, 20.066], [-0.136, 6.523, 19.7], [8.997, 4.62, 21.916], [2.399, 4.582, 18.24], [2.637, 2.876, 22.2], [6.469, 1.124, 21.715], [0.265, 10.36, 14.928], [5.222, 4.626, 23.303], [8.952, 2.829, 18.364], [6.467, 4.626, 21.717], [7.661, 6.307, 20.001], [1.22, 1.126, 21.715], [8.998, 8.123, 21.912], [6.259, 8.123, 19.583], [8.914, 2.874, 16.234], [5.122, 9.859, 19.858], [6.233, 1.123, 19.589], [4.906, 4.621, 17.96], [3.748, 8.126, 21.913], [9.33, 9.872, 23.726], [0.967, 1.115, 19.592], [8.829, 6.392, 16.207], [3.641, 6.294, 18.493], [7.62, 9.849, 20.02], [5.944, 6.27, 13.606], [2.346, 7.792, 14.77], [7.172, 9.506, 12.966], [3.853, 5.779, 14.012], [4.182, 8.022, 15.94], [-0.428, 4.613, 18.121], [7.997, 4.582, 15.786], [3.563, 6.27, 16.509], [4.177, 1.093, 15.377], [7.907, 8.086, 15.479], [5.656, 0.835, 14.1], [4.393, 4.652, 15.786], [4.843, 8.155, 17.981], [2.329, 8.187, 18.02], [1.281, 8.938, 16.209], [2.411, 1.248, 11.492], [3.812, 2.868, 16.276], [9.623, 4.614, 12.289], [9.103, 1.07, 15.431], [-0.39, 1.084, 17.903]]}, "run_times": ["melt and quench of 2 cells with the learned potential PET-MAD, 64 runs (164 atoms): 2,557 to 7,213 s each on 4 vCPUs (AMD EPYC, Intel Xeon).", "r²SCAN relaxation, 128 runs (164 atoms): 101 to 719 s each on 16 vCPUs (AMD EPYC, Intel Xeon).", "HSE06 single point, 4 runs (164 atoms): 594 to 761 s each on 16 vCPUs (AMD EPYC, Intel Xeon)."]}